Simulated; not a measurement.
{"formula": "LiCa2AcSe4", "space_group": "P2/m", "property": "relaxed structure and formation energy", "method": {"name": "r²SCAN+rVV10", "program": "dft", "known_error": "On compounds with a large volume per atom in our tests, it missed measured formation enthalpies by 0.06 eV per atom and volumes by 1.7% on average."}, "notes": ["A learned potential took the relaxation's first steps, and DFT finished it. No distortion of lower symmetry was looked for, except any that an order of spins or orbitals brings, so the crystal may be unstable against one.", "The values with spin–orbit coupling rest on a further run, with no atom moved. All the others leave it out.", "The hull is built from a list of measured and predicted phases of these elements, in the same method. Most of those were relaxed by a learned potential and then loosely by DFT, which in a few left the potential's cell as it was.", "A label such as Ca1 counts that element's sites, in the structure's order.", "The formation energy is relative to bcc Li, fcc Ca, fcc Ac and trigonal Se.", "Our list of phases has no other structure of this formula, so none was compared.", "Actinium has no stable isotope, so this crystal is radioactive.", "The gap in r²SCAN+rVV10 is typically 20 to 30% too narrow, by our tests."], "structure": {"cell": {"a": 7.22, "b": 4.297, "c": 7.389, "beta": 108.92}, "sites": [["Li", "1a", 0, 0, 0], ["Ca", "1f", 0, 0.5, 0.5], ["Ca", "1g", 0.5, 0, 0.5], ["Ac", "1e", 0.5, 0.5, 0], ["Se", "2m", 0.2379, 0, 0.7423], ["Se", "2n", 0.2479, 0.5, 0.258]], "relaxed_in": "r²SCAN+rVV10", "before_relaxation": {"source": "a calculated one from the Alexandria database", "space_group": "P2/m", "cell": {"a": 7.269, "b": 4.332, "c": 7.437, "beta": 108.86}, "sites": [["Li", "1a", 0, 0, 0], ["Ca", "1f", 0, 0.5, 0.5], ["Ca", "1g", 0.5, 0, 0.5], ["Ac", "1e", 0.5, 0.5, 0], ["Se", "2m", 0.2389, 0, 0.7442], ["Se", "2n", 0.2482, 0.5, 0.2573]]}}, "values": {"formation_energy_eV_per_atom": -2.114, "energy_above_hull_meV_per_atom": 66, "cohesive_energy_eV_per_atom": 4.7, "band_gap_eV": 1.88, "gap_is_direct": true, "least_direct_gap_eV": 1.88, "density_g_per_cm3": 4.82, "volume_Å3_per_atom": 27.11, "magnetic_order": "none", "formation_energy_with_spin_orbit_eV_per_atom": -2.112, "band_gap_with_spin_orbit_eV": 1.79, "least_direct_gap_with_spin_orbit_eV": 1.79, "dimensions_of_bonding": 3, "is_polar": false, "nearest_neighbours_Å": {"Ca–Se": 2.91, "Li–Se": 2.95, "Ac–Se": 3.03}, "neighbours": {"Li": "6 Se (2 at 2.95 and 4 at 3.04 Å) [LiSe₆ octahedron, angles 87 to 93°]", "Ca1": "6 Se (2 at 2.91 and 4 at 2.96 Å) [CaSe₆ octahedron]", "Ca2": "6 Se at 3.00 Å [CaSe₆ octahedron]", "Ac": "6 Se (2 at 3.03 and 4 at 3.08 Å) [AcSe₆ octahedron]", "Se1": "1 Li at 2.95 Å, 3 Ca (2 at 2.96 and 1 at 3.00 Å) and 2 Ac at 3.08 Å", "Se2": "3 Ca (1 at 2.91 and 2 at 3.00 Å), 1 Ac at 3.03 Å and 2 Li at 3.04 Å"}, "lowest_mixture_of_other_formulas": [{"formula": "CaSe", "space_group": "Fm-3m", "share_of_atoms": 0.5, "formation_energy_eV_per_atom": -2.337, "structure_is_from": "the Materials Project"}, {"formula": "Ac2Se3", "space_group": "Pnma", "share_of_atoms": 0.312, "formation_energy_eV_per_atom": -2.384, "structure_is_by_analogy": true}, {"formula": "Li2Se", "space_group": "Fm-3m", "share_of_atoms": 0.188, "formation_energy_eV_per_atom": -1.42, "structure_is_from": "the Materials Project"}], "energy_above_that_mixture_meV_per_atom": 66}, "notes_on_the_results": {"notes": ["Through its 6 Se, Li shares edges with 2 Li, 6 Ca and 4 Ac, and corners with 6 Ca. Through its 6 Se, Ca1 shares edges with 4 Li, 6 Ca and 2 Ac, and corners with 6 Ac. Through its 6 Se, Ca2 shares edges with 2 Li, 6 Ca and 4 Ac, and corners with 6 Li. Through its 6 Se, Ac shares edges with 4 Li, 6 Ca and 2 Ac, and corners with 6 Ca.", "No moments survive from a start with parallel spins.", "The band gap is direct, at Γ."]}, "run_times": {"relaxation_and_ground_state": ["The learned potential PET-MAD, first guess at the structure, which DFT may not use (8 atoms): 15 s on 4 vCPUs (AMD EPYC).", "r²SCAN+rVV10 single point, 2 runs (8 atoms): 27 s (32 k-points) and 58 s (48 k-points, spin-polarised) on 4 vCPUs (Intel Xeon).", "r²SCAN+rVV10 relaxation (8 atoms, 48 k-points, 8 steps): 2.2 min on 4 vCPUs (Intel Xeon).", "r²SCAN+rVV10 relaxation (8 atoms, 180 k-points, 2 steps): 21 s on 16 vCPUs (Intel Xeon).", "r²SCAN+rVV10 single point with band energies (8 atoms, 48 k-points, bands at 111 k-points): 16 s on 16 vCPUs (Intel Xeon).", "r²SCAN+rVV10 single point with band energies (8 atoms, 48 k-points, bands at 5 k-points): 23 s on 4 vCPUs (Intel Xeon).", "r²SCAN+rVV10+SOC single point with band energies (8 atoms, 32 k-points, bands at 13 k-points): 31 s on 16 vCPUs (Intel Xeon).", "Together these used 35 vCPU-minutes."]}}